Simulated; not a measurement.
{"formula": "CaCu12", "space_group": "I4/mmm", "property": "optical response and colour of a metal", "method": {"name": "r²SCAN", "program": "dft", "known_error": "In our tests on 21 metals, its reflectance near 633 nm missed the measured one by 4 percentage points in the median, but by 19 to 28 in copper, TiN and AuAl₂, and in an earlier test by 38 in VN."}, "notes": ["The spectrum is that of independent particles, without local fields or spin–orbit coupling. The free electrons' damping isn't calculated, but taken as 0.1 eV. The transitions between bands are smeared by 0.1 eV, and their lifetimes, which would smooth peaks and dips, are left out.", "A reflectance is a flat surface's at normal incidence, and the colour is that of its mirror reflection in daylight. They and ε are means over polarisations. The film is free-standing and has that mean ε, and the sunlight is AM1.5G. The sphere is far smaller than the wavelength, and a value for a range is a mean over photon energy.", "r²SCAN puts the filled d bands of Cu too high, so any transitions from them begin too low, in a true metal by some tenths of an eV.", "The lowest plasmon is taken as the first energy at which ε₁ rises through zero with an ε₂ under 2, or under 5 if that zero is sharp. The strongest peak of energy loss can lie far higher."], "values": {"unscreened_plasma_energy_of_free_electrons_eV": 6.09, "least_unscreened_plasma_energy_over_polarisations_eV": 5.21, "polarisation_of_plasmon_and_onset": "across c", "lowest_plasmon_eV": 7.7, "interband_onset_eV": null, "reflectance_percent": {"450 nm": 57, "550 nm": 61, "633 nm": 69, "650 nm": 71}, "permittivity_at_633_nm": {"ε1": -11, "ε2": 10}, "interband_ε2": {"0.5 eV": 113, "0.75 eV": 59, "1 eV": 37, "1.25 eV": 17, "1.5 eV": 10, "2 eV": 9.9, "3 eV": 9.2, "5 eV": 4.2}, "plasmonic_quality_−ε1/ε2_at_633_nm": 1.0, "colour_CIELAB": {"L*": 83, "a*": 3, "b*": 5, "C*": 6}, "sunlight_absorbed_by_an_opaque_piece_percent": 25, "daylight_through_a_10_nm_film_percent": 35, "width_of_hyperbolic_range_eV": 0.0, "absorption_of_a_small_sphere_in_water_um2_per_um3": {"400 to 700 nm": 23, "700 to 1350 nm": 2.6}, "mean_interband_ε2_from_800_to_2500_nm": 42}, "structure": {"cell": {"a": 8.387, "c": 4.797}, "sites": [["Ca", "2a", 0, 0, 0], ["Cu", "8f", 0.25, 0.25, 0.25], ["Cu", "8i", 0.3563, 0, 0], ["Cu", "8j", 0.2726, 0.5, 0]], "relaxed_in": "r²SCAN", "starting_structure": "a calculated one from the Alexandria database"}, "ground_state": {"method": "r²SCAN", "program": "dft", "energy_above_hull_meV_per_atom": 27, "magnetic_order": "none"}, "notes_on_the_results": {"notes": ["The free electrons' plasma energy is 6.09 eV (6.5 across c and 5.2 along c). The plasmon is given for light polarised across c, where the crystal conducts best. With the transitions between bands, the lowest plasmon lies at 7.70 eV, where that polarisation's ε₁ rises through zero and ε₂, with the free electrons' part, is 1.7. By axis, the lowest plasmons are: 7.70 eV across c and none under 8 eV along c.", "For light polarised across c, the ε₂ of the transitions between bands is already over 1 at 0.3 eV, the lowest energy that is looked at, so no onset is given. A clear window, in which it stays under 1 just above the plasmon, is looked for only where the plasmon lies under 5 eV.", "At 633 nm, depending on the polarisation, it reflects 71% across c and 66% along c, a contrast of 5 points.", "The absorption of a small sphere of it in water has no strong, clear peak between 0.5 and 5 eV, but rises to 110 μm² per μm³ by 5 eV. The sphere's plasmon needs ε₁ near −3.5 and a small ε₂.", "From 7.70 eV to 8 eV, the highest that is looked at, ε₁ is negative for one polarisation and positive for another. But to count as hyperbolic it has to be larger in size than ε₂ in both, and no such range is 0.05 eV wide. Within that stretch it comes nearest at 7.99 eV, where ε is 0.19 + 1.7i across c and −0.48 + 1.6i along c."]}, "run_times": {"this_property": ["r²SCAN single point with independent-particle optics (13 atoms, 360 k-points, 180 bands, k·p interpolation between the k-points): 1.8 min on 4 vCPUs (AMD EPYC)."]}}